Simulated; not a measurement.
{"step": "CHCHCHCHCCHO* → CCHCHCHCCHO* + H*", "face": "Ir(211)", "about": "Part of a network of reactions for the thermal atomic layer deposition of Ir on itself. The slab was cut from the crystal at rev-vdW-DF2's lattice (a = 3.859 Å), and is 8.5 Å thick, with its lowest 50% of atoms held. It has (111) terraces three atoms wide, between (100) steps. In rev-vdW-DF2's tests of this slab with Cl, CO and an adatom, a finer k-mesh than the energies' moved an energy of adsorption by up to 0.008 eV (0.4%), a wider cell (where the site was the same) by 0.009 eV (0.5%), and more held layers by 0.02 eV (1.2%), where the percentages are of those energies' mean size.", "method": "Plane-wave PAW DFT in our DFT code. rev-vdW-DF2 made the structures and vibrations, from starts that learned potentials proposed, and r²SCAN+rVV10, optB88-vdW and RPBE are single points on those structures. optB88-vdW is close kin to rev-vdW-DF2, so their agreement shows little, and RPBE has no dispersion, so it binds large fragments too weakly. A star marks what is adsorbed. Each fragment is alone in its cell on a clean face, where a film that grows is crowded and rough. Energies are electronic, with no zero-point energy unless they say so. The slab is Ir72, with its lowest 36 atoms held, in a cell of 1.09 nm² by 25 Å, with a dipole correction. Its k-mesh is 2×2 shifted for structures and 3×3 shifted for energies, which are extrapolated from a Gaussian smearing of 0.2 eV. Each energy had a search for lower electronic states. rev-vdW-DF2's also tested for a magnet, and the other methods have spin only where it found one. Wavenumbers are with the slab held still, so by the reduced mass the stretch of a bond to one of its atoms is too low, by up to about half where that atom is much the lighter. Reactants and products are each at their lowest found, and apart, from runs that aren't among those timed here. Atoms count as bonded within 1.22 times the sum of their covalent radii plus 0.1 Å, and hollows of different stacking aren't told apart.", "search": "The learned potential PET-MAD began 18 scans and 40 guesses with the bonds half made, and refined the lowest, which it also tried at 24 other places. Another learned potential climbed from 32 copies of the lowest tops. DFT tried 2 of the lowest paths, and a lower one may exist. Moves between sites and conformers are taken to be faster than the step. One calculator jumped between all these structures, which is the likely cause of any warning on its trajectory's energy.", "known_errors": ["Against 15 barriers of small molecules on Ru, Rh, Ir and NiAl, derived from measurements (three are those of functionals that match molecular beams, one of them RPBE), the mean absolute error was 0.41 eV (46% of the mean size) in rev-vdW-DF2, 0.50 (55%) in r²SCAN+rVV10, 0.35 (39%) in optB88-vdW and 0.16 (18%) in RPBE. On average rev-vdW-DF2 put the 7 from the gas 0.56 eV (77%) too low, the 5 splittings on the surface 0.29 eV (31%) too low and the 3 recombinations 0.28 eV (22%) too high. In rev-vdW-DF2, 29 differences between them of over 0.2 eV (0.87 on average) were 58% off, and 86% had the right sign. So rev-vdW-DF2 missed our pass mark (0.2 eV and 25%, with differences under 50% off and 85% right in sign). RPBE met it. Trends between faces are barely tested. No measured case had a halogen, a precursor or a large ligand, or was on Mo or a silicide.", "A random 162 steps were searched again on PET-MAD alone, about three times as hard and from another seed. In rev-vdW-DF2 its top was over 0.1 eV lower (about 14% of a typical barrier) in 24, and that much higher in 11. Only 10 of the lower ones were converged saddles that lead to the products, and those were at most 0.5 eV lower.", "As a test of the program alone, VASP made r²SCAN+rVV10 single points on the same structures for 1099 steps of smaller fragments without spin. Its barriers differed from our DFT code's by a mean 0.004 eV (0.6% of their mean size), and by at most 0.03."], "outcome": "The top is a saddle that was converged on DFT's forces, with a negative curvature along its mode. DFT relaxations from its two sides gave the structures before and after it. Those could stop at 0.05 eV/Å, so either may be a shelf and no true minimum.", "top_above_the_reactants_eV": {"rev-vdW-DF2": 1.0, "r²SCAN+rVV10": 1.03, "optB88-vdW": 0.96, "RPBE": 0.72, "range": "0.31 eV, 33% of their mean size (0.07 eV without RPBE)"}, "reaction_energy_eV": {"rev-vdW-DF2": 0.09, "r²SCAN+rVV10": 0.01, "optB88-vdW": 0.21, "RPBE": 0.25, "range": "0.24 eV, 171% of their mean size (0.20 eV without RPBE)", "signs": "too near zero to tell"}, "rates": {"about": "By transition-state theory, at kT/h over the highest in free energy of the top and the two sides, with no tunnelling, diffusion or count of equivalent paths. Where two fragments meet, a constant is per site, and is to be multiplied by both coverages. The adsorbate's atoms vibrate harmonically on a rigid slab, with imaginary modes and those under 50 cm⁻¹ raised to that, which understates the entropy of what is loosely bound.", "°C": [200, 300, 400], "forward": {"rev-vdW-DF2_zero_point_change_to_the_top_eV": -0.12, "rev-vdW-DF2_prefactor_over_the_top_at_300_°C_per_s": "2.7e+13", "log10_rate_constant_per_s": {"rev-vdW-DF2": [4.0, 5.7, 6.9], "r²SCAN+rVV10": [3.7, 5.4, 6.7], "optB88-vdW": [4.4, 6.1, 7.2], "RPBE": [7.0, 8.2, 9.0], "range": [3.3, 2.8, 2.3], "range_without_RPBE": [0.7, 0.7, 0.5]}}, "backward": {"rev-vdW-DF2_zero_point_change_to_the_top_eV": 0.04, "rev-vdW-DF2_prefactor_over_the_top_at_300_°C_per_s": "2.5e+13", "log10_rate_constant_per_s": {"rev-vdW-DF2": [3.2, 5.1, 6.3], "r²SCAN+rVV10": [2.1, 4.1, 5.5], "optB88-vdW": [4.9, 6.5, 7.5], "RPBE": [7.9, 8.9, 9.6], "range": [5.8, 4.8, 4.1], "range_without_RPBE": [2.8, 2.4, 2.0]}}}, "in_rev-vdW-DF2": {"apart": {"CHCHCHCHCCHO*": "C to 2 Ir (×2); C to 1 Ir (×3); O to 1 Ir", "CCHCHCHCCHO*": "C to 3 Ir; C to 1 Ir (×3); C to 2 Ir; O to 1 Ir", "H*": "H to 2 Ir"}, "along_the_path": {"before": {"eV_against_the_top_on_the_structures_mesh": -0.23, "parting_C1–H2_Å": 1.1, "bonded": "C to 2 Ir; C to 1 Ir (×2); O to 1 Ir"}, "top": {"eV_against_the_top_on_the_structures_mesh": 0.0, "parting_C1–H2_Å": 1.41, "bonded": "C to 3 Ir; H to 1 Ir; C to 1 Ir (×2); O to 1 Ir"}, "after": {"eV_against_the_top_on_the_structures_mesh": -0.47, "parting_C1–H2_Å": 2.35, "bonded": "C to 3 Ir; H to 1 Ir; C to 1 Ir (×2); O to 1 Ir"}}, "at_the_top": {"bonds_to_the_slab_Å": {"C1–Ir(s)": [2.0, 2.09, 2.09], "H2–Ir(s)": [1.71], "C3–Ir(s)": [2.25], "C9–Ir(s)": [2.01], "O12–Ir(s)": [2.01]}, "own_bonds_Å": {"C1–C3": 1.43, "C3–C5": 1.43, "C5–C7": 1.38, "C7–C9": 1.42, "C9–C10": 1.41, "C10–O12": 1.29}, "bader_charge_e": -0.65, "bader_charges_e": {"C1": -0.36, "C3": -0.06, "C5": -0.01, "C7": -0.01, "C9": -0.13, "C10": 0.71, "O12": -1.03}, "work_function_eV": {"clean": 5.53, "with_it": 4.64}, "d_band_centre_of_the_bonded_atoms_when_clean_eV": -2.0, "largest_move_of_a_slab_atom_Å": 0.18, "wavenumbers_cm-1": "627i 75 101 147 227 252 328 384 404 409 489 512 546 582 637 657 737 809 841 863 917 1008 1117 1181 1203 1224 1287 1348 1388 1436 1481 1822 2961 3027 3057 3090", "structure_Å": "C1 0.00 0.00 1.07; H2 -0.87 -1.11 1.05; C3 -0.42 0.88 2.12; H4 -1.44 0.80 2.52; C5 0.54 1.62 2.88; H6 0.16 2.31 3.62; C7 1.91 1.40 2.80; H8 2.53 1.91 3.55; C9 2.56 0.51 1.91; C10 3.80 0.00 2.35; H11 4.28 0.42 3.25; O12 4.42 -0.99 1.82; Ir(s) -0.76 -0.90 -0.65; Ir(s) -0.43 1.78 0.07; Ir(s) 1.78 -0.09 0.17; Ir(s) 3.88 -1.79 0.05"}}, "run_times": ["a search for a fragment's poses with the learned potential PET-MAD (84 atoms): 648 s on 16 vCPUs (AMD EPYC).", "a search for a step's saddles with the learned potential PET-MAD (84 atoms): 528 s on 16 vCPUs (Intel Xeon).", "rev-vdW-DF2 search for a saddle and its ends in our DFT code, with the learned potential PET-MAD choosing the steps, 2 runs (84 atoms): 453 to 684 s each on 16 vCPUs (AMD EPYC, Intel Xeon).", "rev-vdW-DF2 relaxation of a slab in our DFT code (72 atoms): 37 s on 16 vCPUs (AMD EPYC).", "rev-vdW-DF2 single point on a slab in our DFT code, with a search for lower electronic states, 3 runs (72 to 84 atoms): 23 to 427 s each on 16 vCPUs (AMD EPYC).", "r²SCAN+rVV10 single point on a slab in our DFT code, with a search for lower electronic states, 2 runs (72 to 84 atoms): 120 to 416 s each on 16 vCPUs (AMD EPYC).", "optB88-vdW single point on a slab in our DFT code, with a search for lower electronic states, 2 runs (72 to 84 atoms): 48 to 74 s each on 16 vCPUs (AMD EPYC).", "RPBE single point on a slab in our DFT code, with a search for lower electronic states, 2 runs (72 to 84 atoms): 37 to 66 s each on 16 vCPUs (AMD EPYC).", "searches for saddles and their ends with a learned potential, and not DFT (84 atoms): 29 s on one shared H100.", "rev-vdW-DF2 force constants of an adsorbate by finite differences in our DFT code, 2 runs (84 atoms): 941 to 1,986 s each on 16 vCPUs (Intel Xeon)."]}